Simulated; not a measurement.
{"formula": "Yb(H2PO2)3", "space_group": "C2/m", "property": "surface energy and band edges", "of": {"face": "(1 0 0)", "termination": "H, with 2 H at 0.70 Å, H at 0.95 Å and P at 1.24 Å beneath it as cut"}, "method": {"name": "r²SCAN+rVV10 on a slab, with HSE06 for the band edges that are marked so", "program": "dft", "known_error": "Magnets with a gap are untested, and on ten faces of other crystals ionisation energies were on average 0.8 eV too low in r²SCAN and 0.4 eV off in HSE06, and up to 1.7 and 1.1 too low."}, "notes": ["The slab was started in the crystal's magnetic order, and no other was tried at the face.", "Its f electrons can settle in other orbitals than the crystal's, which isn't checked directly. In our tests that moved a metal's surface energy by about 0.1 J/m², and made an oxide's far too high.", "Layers, chains or molecules can stay where the learned potential left them, with forces under the limit, so the outer atoms' moves are unsure.", "The moments are sizes, for each element's outermost atoms, however deep those lie. Each is within a sphere whose radius is about 0.4 of its atom's shortest bond, so a change in that bond at the face changes the value by that alone.", "The cut isn't flat, but goes round some atoms.", "The cut breaks no bond between nearest neighbours.", "The slab's atoms weren't shaken in DFT, so any distortion that orders the orbitals at the face may have been missed. In our tests with a U on six faces whose ions have a choice of orbitals, shaking lowered two surface energies, by 12 and 23%.", "The slab is bare and stoichiometric. A learned potential (PET-OMat) chose its cut and starting positions, from which r²SCAN+rVV10 relaxed it, with its middle held. A reconstruction may have been missed.", "The remaining notes are on the crystal's structure and ground state.", "r²SCAN binds trivalent Yb too weakly, by about 0.6 eV for each Yb atom beyond its usual error, and divalent YbCl₂ by 0.4, in our tests against measurement. It also puts Yb's filled 4f levels too high, which narrows the gap of a compound of divalent Yb or closes it.", "Beside the open 4f shell of trivalent Ce, Eu or Yb, the gap in r²SCAN+rVV10 usually opens at the 4f levels, and was 4 to 8 times too narrow in our tests on five oxides.", "With spin–orbit coupling a gap in r²SCAN+rVV10 is usually too narrow, so it needn't be nearer the real one than the gap without.", "r²SCAN+rVV10 can choose the wrong magnetic order, or give one to a crystal that really has none."], "caution": "The crystal's structure or ground state is in some doubt; see the notes after the results.", "values": {"surface_energy_J_per_m2": 0.17, "cleavage_energy_meV_per_A2": 21.7, "ionisation_energy_eV": 6.11, "electron_affinity_eV": 5.11, "ionisation_energy_hse06_eV": 7.17, "electron_affinity_hse06_eV": 2.35, "gap_at_face_eV": 1.0, "tensile_surface_stress_averaged_over_directions_N_per_m": 0.0, "outer_atoms_move_out_from_slab_middle_A": {"H": -0.01}, "moment_within_spheres_of_topmost_atoms_μB": {"Yb": 0.95}, "their_moment_within_spheres_in_the_crystal_μB": {"Yb": 0.95}}, "structure": {"cell": {"a": 13.628, "b": 5.692, "c": 11.807, "beta": 121.99}, "sites": [["Yb", "2a", 0, 0, 0], ["Yb", "2c", 0, 0, 0.5], ["H", "4i", 0.2021, 0, 0.3856], ["H", "4i", 0.2839, 0, 0.2639], ["H", "4i", 0.3297, 0, 0.648], ["H", "4i", 0.4771, 0, 0.2222], ["H", "8j", 0.237, 0.1954, 0.8724], ["P", "4i", 0.1672, 0, 0.8545], ["P", "4i", 0.3098, 0, 0.3963], ["P", "4i", 0.4212, 0, 0.7821], ["O", "4i", 0.0622, 0, 0.7139], ["O", "4i", 0.1434, 0, 0.9662], ["O", "8j", 0.0847, 0.2745, 0.154], ["O", "8j", 0.1281, 0.2735, 0.5369]], "relaxed_in": "r²SCAN+rVV10", "starting_structure": "a measured one from the Crystallography Open Database", "slab": {"atoms": 96, "thickness_A": 17.3, "surface_cell": {"a": 5.69, "b": 11.81, "gamma": 90.0}}}, "ground_state": {"method": "r²SCAN+rVV10", "program": "dft", "energy_above_hull_meV_per_atom": 62, "magnetic_order": "ferromagnetic", "kind_of_order_is_decided_in_this_method": false}, "notes_on_the_results": {"notes": ["The values leave out spin–orbit coupling, which takes the crystal's gap from 1.00 to 0.72 eV, and can move both band edges.", "The remaining notes are on the crystal's structure and ground state.", "Its volume ends 5% smaller than in the measured structure from which it began. The calculation leaves out thermal and zero-point expansion.", "The magnetic order is undecided, since the lowest states are too close to rank with confidence."]}, "run_times": {"this_property": ["The learned potential PET-OMat, first guess at the structure, which DFT may not use (32 atoms): 16 s on 4 vCPUs (Intel Xeon).", "The learned potential PET-OMat, screening and relaxations of candidate slabs, 3 runs: from 5.9 min (at most 96 atoms, 1 face) to 18 min (at most 200 atoms, 5 faces) on 16 vCPUs (AMD EPYC), summing to 39 min.", "r²SCAN+rVV10 relaxation in a fixed cell, 2 runs (spin-polarised, cell with vacuum): 84 s (64 atoms, 6 k-points, 8 steps) and 97 s (96 atoms, 8 k-points, 6 steps) on 16 vCPUs (AMD EPYC).", "r²SCAN+rVV10 single point, 7 runs (spin-polarised): from 25 s (32 atoms, 48 k-points) to 4.8 min (160 atoms, 8 k-points, cell with vacuum) on 16 vCPUs (AMD EPYC), summing to 11 min.", "r²SCAN+rVV10 single point (160 atoms, 40 k-points, spin-polarised, cell with vacuum): 11 min on 32 vCPUs (AMD EPYC).", "r²SCAN+rVV10 single point with band energies, 2 runs (spin-polarised): 16 s (32 atoms, 24 k-points, bands at 1 k-point) and 2.1 min (96 atoms, 15 k-points, bands at 18 k-points, cell with vacuum) on 16 vCPUs (AMD EPYC).", "HSE06 single point with band energies (32 atoms, 24 k-points, bands at 1 k-point, spin-polarised): 9.8 min on 16 vCPUs (AMD EPYC).", "HSE06 single point (64 atoms, 6 k-points, spin-polarised, cell with vacuum): 2.5 h on 16 vCPUs (AMD EPYC).", "Together these used 63 vCPU-hours.", "These runs were for 2 cuts of its faces together."]}}